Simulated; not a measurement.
{"formula": "TlSe2Cl6", "space_group": "C2/c", "property": "relaxed structure and formation energy", "method": {"name": "r²SCAN+rVV10", "program": "our DFT code", "known_error": "On compounds with a large volume per atom in our tests, it missed measured formation enthalpies by 0.06 eV per atom and volumes by 1.7% on average. Its competing phases and elements may have used any of our builds. Put on one zero, their energies agreed within 0.13 meV per atom in nine of ten, but about one magnetic run in fifty ended in another state."}, "notes": ["The values with spin–orbit coupling rest on a further run, with no atom moved and the spins started along c. All the others leave it out. In our tests on six compounds, our DFT code and VASP differed by 0.01 eV per atom on average in the coupling's effect on the formation energy.", "The hull is built from a list of measured and predicted phases of these elements, in the same method. Most of those were relaxed by a learned potential and then loosely by DFT, which in a few left the potential's cell as it was.", "Without spin–orbit coupling, which lowers free atoms of Tl, Pb, Bi and Po, the cohesive energy is too high.", "A label such as Cl1 counts that element's sites, in the structure's order.", "The formation energy is relative to hcp Tl, trigonal Se and Cl₂ molecules.", "Our list of phases has no other structure of this formula, so none was compared.", "Without a U, r²SCAN+rVV10 can turn an insulating oxide or halide with moments into a metal.", "r²SCAN+rVV10 can give a metal moments that are too large, or that the real one lacks, and can choose the wrong order."], "caution": "Some of these results are doubtful; see the notes after them.", "values": {"formation_energy_eV_per_atom": -0.537, "energy_above_hull_meV_per_atom": 126, "cohesive_energy_eV_per_atom": 2.27, "band_gap_eV": 0.0, "states_at_fermi_level_per_eV_per_atom": 0.24, "unenhanced_sommerfeld_coefficient_mJ_per_K2_per_mol_of_atoms": 0.56, "density_g_per_cm3": 3.56, "volume_Å3_per_atom": 29.79, "magnetic_order": "ferromagnetic", "kind_of_order_is_decided_in_this_method": false, "net_moment_μB_per_formula_unit": 1.0, "formation_energy_with_spin_orbit_eV_per_atom": -0.517, "band_gap_with_spin_orbit_eV": 0.0, "states_at_fermi_level_with_spin_orbit_per_eV_per_atom": 0.24, "dimensions_of_bonding": 3, "is_polar": false, "nearest_neighbours_Å": {"Se–Cl": 2.22, "Tl–Cl": 3.07}, "neighbours": {"Tl": "8 Cl (2 at 3.07, 2 at 3.10 and 4 at 3.38 Å)", "Se": "4 Cl at 2.22 to 2.69 Å [SeCl₄ square, uneven bonds, angles 85 to 95°]", "Cl1": "1 Se at 2.32 Å and 2 Tl at 3.10 and 3.38 Å", "Cl2": "2 Se at 2.53 and 2.69 Å (95° apart) and 1 Tl at 3.07 Å", "Cl3": "1 Se at 2.22 Å and 1 Tl at 3.38 Å (Se–Cl–Tl 87°)"}, "lowest_mixture_of_other_formulas": [{"formula": "Tl2SeCl6", "space_group": "Fm-3m", "share_of_atoms": 0.5, "formation_energy_eV_per_atom": -0.886, "structure_is_by_analogy": true}, {"formula": "SeCl4", "space_group": "C2/c", "share_of_atoms": 0.333, "formation_energy_eV_per_atom": -0.523, "structure_is_from": "the Materials Project"}, {"formula": "Se3Cl2", "space_group": "P2_1/c", "share_of_atoms": 0.167, "formation_energy_eV_per_atom": -0.272, "structure_is_by_analogy": true}], "energy_above_that_mixture_meV_per_atom": 126}, "structure": {"cell": {"a": 13.934, "b": 10.719, "c": 7.189, "beta": 92.62}, "sites": [["Tl", "4e", 0, 0.1349, 0.25], ["Se", "8f", 0.2667, 0.1592, 0.772], ["Cl", "8f", 0.1512, 0.0741, 0.5664], ["Cl", "8f", 0.125, 0.2602, 0.9635], ["Cl", "8f", 0.1098, 0.4026, 0.3891]], "relaxed_in": "r²SCAN+rVV10", "before_relaxation": {"source": "a calculated one from the Alexandria database", "space_group": "C2/c", "cell": {"a": 14.31, "b": 11.955, "c": 8.036, "beta": 102.81}, "sites": [["Tl", "4e", 0, 0.1578, 0.25], ["Se", "8f", 0.2449, 0.1585, 0.7984], ["Cl", "8f", 0.1164, 0.0664, 0.6186], ["Cl", "8f", 0.129, 0.2438, 0.9828], ["Cl", "8f", 0.145, 0.3956, 0.3473]]}}, "notes_on_the_results": {"notes": ["DFT reaches this structure both by itself and after a learned potential has taken the relaxation's first steps. No distortion of lower symmetry was looked for, except any that an order of spins or orbitals brings, so the crystal may be unstable against one.", "The states at the Fermi level are averaged over about 0.1 eV. Its bands overlap so little that this average may be what gives it most of them, so they and the Sommerfeld coefficient are only rough.", "The crystal's relaxation moved far from the starting structure.", "Through its 8 Cl, Tl shares edges with 2 Tl and 2 Se, and corners with 6 Se. Through its 4 Cl, Se shares edges with 1 Tl and 1 Se, and corners with 3 Tl.", "The magnetic order is undecided, since a rougher run with opposed spins, which are slight within the atomic spheres, ended near or below parallel spins and wasn't followed up.", "Any gap is under 0.05 eV, as the valence and conduction bands touch or nearly do.", "With spin–orbit coupling any gap is at most 0.04 eV."]}, "run_times": {"relaxation_and_ground_state": ["The learned potential PET-MAD, first guess at the structure, which DFT may not use (18 atoms): 21 s on 4 vCPUs (AMD EPYC).", "Our DFT code, r²SCAN+rVV10 single point, 11 runs: from 6 s (18 atoms, 36 k-points, light settings) to 20 s (18 atoms, 36 k-points, spin-polarised, light settings) on 16 vCPUs, summing to 2.3 min.", "Our DFT code, r²SCAN+rVV10 relaxation, 8 runs (18 atoms): from 15 s (30 k-points, spin-polarised, 2 steps) to 2.1 min (75 k-points, spin-polarised, 14 steps) on 16 vCPUs (Intel Xeon), summing to 7.6 min.", "Our DFT code, r²SCAN+rVV10 single point with band energies, 4 runs (18 atoms, 180 k-points, spin-polarised): from 40 s (bands at 49 k-points) to 77 s (bands at 134 k-points) on 16 vCPUs (Intel Xeon), summing to 3.8 min.", "Our DFT code, r²SCAN+rVV10 single point with density of states (18 atoms, 36 k-points, 288-point k-mesh for the density of states, spin-polarised): 69 s on 16 vCPUs (Intel Xeon).", "Our DFT code, r²SCAN+rVV10+SOC single point with density of states (18 atoms, 36 k-points, 288-point k-mesh for the density of states): 8.8 min on 16 vCPUs (Intel Xeon).", "Our DFT code, r²SCAN+rVV10+SOC single point with band energies (18 atoms, 36 k-points, bands at 20 k-points): 70 s on 16 vCPUs (Intel Xeon).", "Together these used 6.7 vCPU-hours."]}}